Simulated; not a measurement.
{"formula": "NaCaBe2(BO3)2F", "space_group": "Cc", "property": "surface energy and band edges", "of": {"face": "(0 0 1)", "terminations": ["Be, with 2 O at 0.22 Å beneath it as cut", "NaF, with Be at 1.58 Å and O at 1.75 Å beneath it as cut"]}, "method": {"name": "r²SCAN on a slab", "program": "dft"}, "notes": ["The cut breaks 10.8 Na–O (2.45 to 2.52 Å) and 5.4 Be–F (1.65 Å) bonds per nm², besides 5.4 Na–O (3.08 Å) contacts, for the two new faces together.", "The slab's two sides differ, so its energy and stress are their means, and any pair of numbers is in the order of the terminations.", "The slab is bare and stoichiometric. A learned potential (PET-OMat) chose its cut.", "The remaining notes are on the crystal's structure and ground state.", "The gap in r²SCAN is typically 20 to 30% too narrow, by our tests."], "caution": "Some of these results are doubtful; see the notes after them.", "values": {"mean_surface_energy_J_per_m2": null, "ionisation_energy_eV": null, "electron_affinity_eV": null}, "structure": {"cell": {"a": 4.625, "b": 8.007, "c": 14.153, "beta": 89.69}, "sites": [["Na", "4a", 0, 0.005, 0], ["Ca", "4a", 0.0119, 0.01, 0.2511], ["Be", "4a", 0.0072, 0.3189, 0.1135], ["Be", "4a", 0.0354, 0.3399, 0.8892], ["B", "4a", 0.0266, 0.3188, 0.3625], ["B", "4a", 0.4896, 0.1529, 0.1399], ["O", "4a", 0.1464, 0.4749, 0.3672], ["O", "4a", 0.1956, 0.1797, 0.3771], ["O", "4a", 0.2407, 0.2035, 0.8386], ["O", "4a", 0.2811, 0.3303, 0.6271], ["O", "4a", 0.3101, 0.2829, 0.1664], ["O", "4a", 0.3665, -0.0032, 0.1314], ["F", "4a", 0.1085, 0.3078, 0.0018]], "relaxed_in": "r²SCAN", "starting_structure": "a measured one from the Crystallography Open Database", "slab": {"atoms": 52, "thickness_A": 28.3, "surface_cell": {"a": 4.62, "b": 4.62, "gamma": 60.0}}}, "ground_state": {"method": "r²SCAN", "program": "dft", "energy_above_hull_meV_per_atom": 13, "magnetic_order": "none"}, "notes_on_the_results": {"notes": ["As cut, the slab has an electric field inside, from a polar cut or from charge that passes between its sides, and it wasn't relaxed. Another termination of this face needn't have one. Such a field tilts a slab's levels, and makes its energy depend on its thickness. So its figures are unreliable, and none is given as a value."], "on_the_method": {"known_error": "None applies, since it gives no value."}}, "run_times": {"this_property": ["The learned potential PET-OMat, first guess at the structure, which DFT may not use (26 atoms): 15 s on 4 vCPUs (AMD EPYC).", "The learned potential PET-OMat, screening and relaxations of candidate slabs, 3 runs: from 3.0 min (at most 128 atoms, 1 face) to 12 min (at most 128 atoms, 13 faces) on 16 vCPUs, summing to 19 min.", "r²SCAN single point, 5 runs (cell with vacuum): from 17 s (78 atoms, 3 k-points) to 56 s (78 atoms, 10 k-points) on 16 vCPUs, summing to 3.4 min.", "r²SCAN single point, 2 runs (26 atoms): 32 s (50 k-points) and 51 s (60 k-points) on 4 vCPUs (Intel Xeon).", "r²SCAN relaxation in a fixed cell, 2 runs (8 k-points, cell with vacuum): 60 s (78 atoms, 8 steps) and 2.1 min (130 atoms, 9 steps) on 16 vCPUs (Intel Xeon).", "r²SCAN single point with band energies (130 atoms, 10 k-points, bands at 22 k-points, cell with vacuum): 5.7 min on 16 vCPUs (Intel Xeon).", "r²SCAN single point with band energies (26 atoms, 30 k-points, bands at 1 k-point): 27 s on 4 vCPUs (Intel Xeon).", "HSE06 single point with band energies (26 atoms, 30 k-points, bands at 3 k-points): 29 s on 16 vCPUs (AMD EPYC).", "HSE06 single point (78 atoms, 3 k-points, cell with vacuum): 37 s on 16 vCPUs (AMD EPYC).", "Together these used 8.8 vCPU-hours.", "These runs were for 3 cuts of its faces together."]}}